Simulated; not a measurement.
{"formula": "SrTiO3", "space_group": "I4/mcm", "property": "vacancy", "of": {"defect": "O vacancy", "site": ["O", "4a", 0, 0, 0.25], "charge": 0}, "method": {"name": "r²SCAN supercell, relaxed in a fixed cell", "program": "dft", "known_error": "In 25 pure metals the vacancy's energy was 0.3 eV from the measured one on average and up to 1.1 eV off, and O's in twelve oxides 0.8 eV and up to 1.9; no alloy or metallic compound was checked, and of magnetic compounds only two oxides, whose O vacancies were 0.3 and 0.9 eV too high."}, "notes": ["It is in a supercell of 80 atoms that repeats every 11.0 Å.", "In the compound the chemical potential of O is at most its element's, and wherever it is lower, the vacancy costs less by as much.", "This functional tends to spread electrons that may really be localised, with a distortion and a deep level, and no starting structure was made to localise a single one.", "Only the neutral defect was calculated, though in a crystal with a gap a charged one may cost less.", "An element's sites are numbered in the order in which the structure lists them.", "The remaining notes are on the crystal's structure and ground state.", "The gap in r²SCAN is typically 20 to 30% too narrow, by our tests."], "caution": "Some of these results are doubtful; see the notes after them.", "values": {"formation_energy_with_its_atom_put_in_its_element_eV": 5.05, "the_same_with_no_atom_moved_eV": 6.52, "element_as": "O₂ molecules", "change_of_net_moment_muB": 0.0}, "structure": {"cell": {"a": 5.518, "c": 7.827}, "sites": [["Sr", "4b", 0, 0.5, 0.25], ["Ti", "4c", 0, 0, 0], ["O", "4a", 0, 0, 0.25], ["O", "8h", 0.2333, 0.7333, 0]], "relaxed_in": "r²SCAN", "starting_structure": "a calculated one from the Materials Project"}, "ground_state": {"method": "r²SCAN", "program": "dft", "energy_above_hull_meV_per_atom": 0, "magnetic_order": "none"}, "notes_on_the_results": {"notes": ["Of the sites that DFT relaxed, the cheapest is O1.", "Relaxing moves the nearest atoms: 2 Ti by 0.16 Å outwards.", "The crystal's gap in r²SCAN is 2.31 eV, and the vacancy leaves 2.0 electrons in the conduction band or near it. Electrons or holes crowd the band of so small a cell, and an estimate of that, 0.36 eV, has been taken off the energy. Even so, the vacancy's energy can lie 0.5 eV from a lone one's.", "A learned potential (PET-OMat) gave DFT its first guesses, and found no other low minimum by pushing the atoms around this vacancy. Also relaxed: O2, 0.01 eV higher (its largest move is O's 0.26 Å and its highest filled level lies about 2.5 eV above the valence band)."]}, "run_times": {"this_property": ["The learned potential PET-OMat, relaxations of a supercell with a vacancy (79 atoms, 2 defect positions): 40 s on 16 vCPUs (Intel Xeon).", "r²SCAN relaxation in a fixed cell, 3 runs (2×2×2 k-mesh): from 21 s (80 atoms, 6 steps) to 29 s (79 atoms, 8 steps) on 16 vCPUs (Intel Xeon), summing to 78 s.", "r²SCAN single point, 6 runs (79 atoms): from 25 s to 52 s (both of those: 2×2×2 k-mesh, spin-polarised) on 16 vCPUs (Intel Xeon), summing to 4.0 min.", "r²SCAN single point, 4 runs: from 4 s (10 atoms, 4×4×4 k-mesh) to 32 s (79 atoms, 2×2×2 k-mesh) on 4 vCPUs (Intel Xeon), summing to 64 s.", "Together these used 99 vCPU-minutes.", "Its runs, timed or not, include those on the perfect crystal, but not any shared ones behind its element's energy."]}}